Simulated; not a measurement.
{"formula": "Y6Al2ON", "space_group": "Fm-3m", "property": "electric field gradients and quadrupole couplings", "method": {"name": "r²SCAN", "program": "dft", "known_error": "In our tests on 74 crystals, 83 quadrupole couplings of various elements lay typically 10% from the measured ones, and within 25% four times in five, though small ones can be far off."}, "notes": ["The gradients are for atoms at rest. Vzz is the tensor's principal value of largest size."], "structure": {"cell": {"a": 9.483}, "sites": [["Y", "24e", 0.2519, 0, 0], ["Al", "8c", 0.25, 0.25, 0.25], ["O", "4a", 0, 0, 0], ["N", "4b", 0.5, 0.5, 0.5]], "relaxed_in": "r²SCAN", "starting_structure": "a calculated one from the Alexandria database"}, "values": {"sites": {"Y": {"Vzz_1e21_V_per_m2": -10.0, "asymmetry": 0.0, "Vzz_axis": "along ⟨100⟩ (along its bonds to N and O)"}, "Al": {"Vzz_1e21_V_per_m2": 0.0}, "O": {"Vzz_1e21_V_per_m2": 0.0}, "N": {"Vzz_1e21_V_per_m2": 0.0}}}, "ground_state": {"method": "r²SCAN", "program": "dft", "energy_above_hull_meV_per_atom": 0, "magnetic_order": "none"}, "notes_on_the_results": {"notes": ["Among the atoms of Y, Vzz lies along 3 different directions."]}, "run_times": {"this_property": ["r²SCAN single point with electric field gradients, 2 runs (10 atoms): 10 s (1,024 k-points) and 13 s (12×12×12 k-mesh) on 4 vCPUs (AMD EPYC)."]}}